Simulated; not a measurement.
{"material": "amorphous Al₀.₅Si₀.₅O₀.₃₉N₀.₉₁ on Si", "family": "amorphous insulators on silicon, germanium and other cubic channels", "design": {"channel": "Si", "host": "Si", "guest": "Al", "share": 0.5, "nitrogen": 0.7}, "what": "one periodic stack of amorphous Al₀.₅Si₀.₅O₀.₃₉N₀.₉₁ and Si(001), with two interfaces", "formula": "Al34N70O30Si122", "method": "A stack is periodic, with two abrupt interfaces on Si(001), and has no native oxide, interlayer, hydrogen or fixed charge. The insulator has just enough extra anions to take the electrons of the faces' cut bonds. The insulator was melted and quenched between the faces by the learned potential PET-MAD, with every mass set to 25 u, under restraints that keep the channel whole, its back bonds free of anions, the anions apart and the film unpolarised. Then r²SCAN relaxed it for up to about eight steps at one k-point, with the channel's inner planes held, and lined up the two sides by the potentials at their atoms. The insulator's edges are medians over 6 cells of the glass alone, which PET-MAD quenched and r²SCAN relaxed. They are from PBE0 with 1/ε∞ of exact exchange, in one snapshot of PET-MAD's zero-point and 300 K vibrations. The channel's edges are HSE06's at r²SCAN's lattice, with the valence edge raised as spin–orbit coupling raises r²SCAN's. The code is our DFT code, but for the channel's lattice and spin–orbit shift and the glass's ε∞, which are VASP's.", "check_against_measurements": {"summary": "This method failed its check, against internal photoemission from one group on 12 channels and photoemission from seven groups on silicon. Between channels, a change in the insulator's conduction edge over the channel's valence edge was 0.68 eV off (root mean square), where 0.5 was allowed and predicting no change gives 0.70. A change of insulator was 0.69 eV off for electrons, against 0.64, and 0.87 for holes, against 0.92. Without silica, both were about twice as far off as predicting no change. Against internal photoemission, the conduction edges of insulators other than silica lay 0.5 eV too low on silicon, on average, and 0.5 eV too high on germanium. Barriers for holes were 0.7 eV too high on average, and Al₂O₃'s and HfO₂'s on silicon 0.9 to 2.3 eV too high. Nine of the alloy channels weren't compared, SiGe among them. The channel's gap, which the barrier for electrons subtracts, is unchecked, as are the density, the permittivity and the bonds.", "properties": {}}, "caveats": ["The potential feels no long-range field, and it sets where the ions near the interface end up, and so the interface's dipole. Melting eight pairs again in r²SCAN moved their mean barriers by up to 0.7 eV, and the standard errors leave that out.", "A stack has a gap if r²SCAN gives it over 0.3 eV at its one k-point. The others are averaged in, and the mean is unsound if they are the majority.", "By our own rule, a cell is partly crystallised if its cations' strongest Bragg peak is over half a perfect crystal's. Glassy ones have 0.15 to 0.4 of it, and some lie between.", "The hybrid's gaps of these glasses can miss those of real films by about 2 eV either way. Silica's is 9.9 eV against a measured 8.9 (Afanas'ev and Stesmans, 2000)."], "against_photoemission": "This very pair wasn't compared. In the check's AlN on Si, the insulator's conduction edge over the channel's valence edge is 1.70 eV below one group's measured value, and the barrier for holes is 0.53 eV below what follows from that group's gap of the insulator. Nitrogen moves the valence edge, and this design may miss by another amount.", "this_stack": {"electron_barrier_ev": 1.683, "hole_barrier_ev": 2.113, "r2scan_gap_at_one_k_point_ev": 0.066}, "mean_of_all_stacks": {"electron_barrier_ev": 1.437, "hole_barrier_ev": 2.355, "percent_with_a_gap": 50.0}, "partly_crystallised": false, "strongest_bragg_peak_of_the_cations": 0.185, "mean_atom_of_the_channel_faces": {"bonds_to_insulator_anions": 1.875, "bonds_to_insulator_cations": 0.25, "bonds_along_the_face": 0.125, "share_with_under_four_bonds": 0.0}, "largest_force_left_ev_angstrom": 0.079, "quench_ps": 13.8, "structure_from_learned_potential": {"lattice_angstrom": [[10.88, 0.0, 0.0], [0.0, 10.88, 0.0], [0.0, 0.0, 32.958]], "sites_fractional": [["Si", 0.9937, 0.0087, 0.4201], ["Si", 0.3144, 0.2883, 0.4054], ["Si", 0.0347, 0.5147, 0.4123], ["Si", 0.2343, 0.7319, 0.4199], ["Si", 0.5109, 0.008, 0.4176], ["Si", 0.7256, 0.2125, 0.4207], ["Si", 0.4554, 0.4636, 0.4117], ["Si", 0.8081, 0.7712, 0.4233], ["Si", 0.1367, 0.3697, 0.3714], ["Si", 0.391, 0.1197, 0.3685], ["Si", 0.1283, 0.8828, 0.3771], ["Si", 0.3772, 0.6308, 0.3745], ["Si", 0.6277, 0.3703, 0.3763], ["Si", 0.8678, 0.1175, 0.3735], ["Si", 0.6385, 0.871, 0.3791], ["Si", 0.8921, 0.6319, 0.3725], ["Si", 0.9983, 0.2469, 0.3326], ["Si", 0.2512, 0.0001, 0.3315], ["Si", 0.0081, 0.7595, 0.331], ["Si", 0.2527, 0.5054, 0.3306], ["Si", 0.5088, 0.2543, 0.3294], ["Si", 0.747, 0.9952, 0.3314], ["Si", 0.508, 0.7525, 0.3338], ["Si", 0.7533, 0.5023, 0.3341], ["Si", 0.125, 0.125, 0.2888], ["Si", 0.375, 0.375, 0.2888], ["Si", 0.125, 0.625, 0.2888], ["Si", 0.375, 0.875, 0.2888], ["Si", 0.625, 0.125, 0.2888], ["Si", 0.875, 0.375, 0.2888], ["Si", 0.625, 0.625, 0.2888], ["Si", 0.875, 0.875, 0.2888], ["Si", 0.0, 0.0, 0.2476], ["Si", 0.25, 0.25, 0.2476], ["Si", 0.0, 0.5, 0.2476], ["Si", 0.25, 0.75, 0.2476], ["Si", 0.5, 0.0, 0.2476], ["Si", 0.75, 0.25, 0.2476], ["Si", 0.5, 0.5, 0.2476], ["Si", 0.75, 0.75, 0.2476], ["Si", 0.125, 0.375, 0.2063], ["Si", 0.375, 0.125, 0.2063], ["Si", 0.125, 0.875, 0.2063], ["Si", 0.375, 0.625, 0.2063], ["Si", 0.625, 0.375, 0.2063], ["Si", 0.875, 0.125, 0.2063], ["Si", 0.625, 0.875, 0.2063], ["Si", 0.875, 0.625, 0.2063], ["Si", 0.0, 0.25, 0.1651], ["Si", 0.25, 0.0, 0.1651], ["Si", 0.0, 0.75, 0.1651], ["Si", 0.25, 0.5, 0.1651], ["Si", 0.5, 0.25, 0.1651], ["Si", 0.75, 0.0, 0.1651], ["Si", 0.5, 0.75, 0.1651], ["Si", 0.75, 0.5, 0.1651], ["Si", 0.125, 0.125, 0.1238], ["Si", 0.375, 0.375, 0.1238], ["Si", 0.125, 0.625, 0.1238], ["Si", 0.375, 0.875, 0.1238], ["Si", 0.625, 0.125, 0.1238], ["Si", 0.875, 0.375, 0.1238], ["Si", 0.625, 0.625, 0.1238], ["Si", 0.875, 0.875, 0.1238], ["Si", 0.9922, 0.0038, 0.0814], ["Si", 0.2484, 0.2536, 0.0802], ["Si", 0.0014, 0.4963, 0.0791], ["Si", 0.2438, 0.7555, 0.0828], ["Si", 0.4948, 0.9998, 0.0837], ["Si", 0.7429, 0.2601, 0.0819], ["Si", 0.4999, 0.4976, 0.0828], ["Si", 0.7586, 0.7468, 0.0821], ["Si", 0.1342, 0.3815, 0.0341], ["Si", 0.366, 0.1152, 0.0406], ["Si", 0.1064, 0.8671, 0.0403], ["Si", 0.3828, 0.636, 0.0463], ["Si", 0.6166, 0.378, 0.0371], ["Si", 0.868, 0.1393, 0.0411], ["Si", 0.6311, 0.8811, 0.0463], ["Si", 0.8721, 0.6177, 0.0366], ["Si", 0.0103, 0.2342, 0.9961], ["Si", 0.2121, 0.0097, 0.0007], ["Si", 0.0135, 0.7201, 0.9914], ["Si", 0.2552, 0.5486, 0.9974], ["Si", 0.4996, 0.2273, 0.9991], ["Si", 0.7161, 0.0315, 0.004], ["Si", 0.5273, 0.7428, 0.0054], ["Si", 0.7145, 0.5288, 0.9925], ["Al", 0.2298, 0.5805, 0.5858], ["N", 0.7411, 0.8206, 0.8991], ["Al", 0.1215, 0.131, 0.6122], ["O", 0.7713, 0.9656, 0.7661], ["Al", 0.4706, 0.6615, 0.935], ["N", 0.3578, 0.3133, 0.531], ["N", 0.3165, 0.248, 0.4555], ["N", 0.9954, 0.6474, 0.6797], ["Al", 0.969, 0.2861, 0.4651], ["Si", 0.3133, 0.9154, 0.4828], ["N", 0.1239, 0.7854, 0.7837], ["O", 0.4781, 0.3938, 0.8956], ["O", 0.7891, 0.4617, 0.9551], ["O", 0.3503, 0.9124, 0.5365], ["O", 0.7317, 0.0229, 0.6925], ["N", 0.6244, 0.5246, 0.6768], ["N", 0.7762, 0.3877, 0.6122], ["N", 0.9136, 0.8656, 0.5382], ["O", 0.777, 0.9505, 0.9686], ["O", 0.8411, 0.026, 0.8372], ["Si", 0.6988, 0.6837, 0.8755], ["Si", 0.2233, 0.1043, 0.8577], ["Al", 0.2525, 0.0558, 0.5475], ["N", 0.9979, 0.6608, 0.5005], ["Si", 0.0953, 0.0404, 0.935], ["N", 0.9155, 0.649, 0.7601], ["O", 0.7133, 0.3005, 0.9048], ["Al", 0.4192, 0.7509, 0.7335], ["N", 0.6742, 0.9262, 0.5691], ["O", 0.4798, 0.3402, 0.6071], ["N", 0.3286, 0.5166, 0.8285], ["N", 0.6808, 0.4164, 0.7461], ["Si", 0.3438, 0.5873, 0.7826], ["Si", 0.4332, 0.057, 0.868], ["O", 0.4441, 0.9785, 0.9096], ["N", 0.0316, 0.5259, 0.5978], ["O", 0.1013, 0.0206, 0.572], ["O", 0.7502, 0.2085, 0.5414], ["N", 0.4417, 0.4679, 0.4615], ["Al", 0.0254, 0.3284, 0.7019], ["Si", 0.0335, 0.8802, 0.5706], ["Al", 0.9897, 0.7131, 0.8063], ["N", 0.2469, 0.6376, 0.6395], ["Si", 0.1742, 0.8588, 0.7431], ["Si", 0.8322, 0.0827, 0.7911], ["Al", 0.0015, 0.9255, 0.661], ["N", 0.914, 0.8831, 0.446], ["N", 0.8007, 0.2528, 0.4635], ["N", 0.7954, 0.6928, 0.4696], ["O", 0.4903, 0.736, 0.6837], ["N", 0.1, 0.2803, 0.5023], ["Si", 0.5906, 0.3045, 0.8761], ["Si", 0.8796, 0.5534, 0.4843], ["N", 0.9484, 0.8796, 0.7125], ["Al", 0.5531, 0.1197, 0.8064], ["Al", 0.1658, 0.6296, 0.6871], ["Si", 0.4337, 0.3332, 0.4865], ["Si", 0.3583, 0.3024, 0.5819], ["O", 0.7105, 0.1881, 0.7922], ["N", 0.3737, 0.0958, 0.689], ["Si", 0.5785, 0.8957, 0.609], ["N", 0.426, 0.3765, 0.7142], ["N", 0.2279, 0.9551, 0.9509], ["Al", 0.8546, 0.491, 0.5745], ["N", 0.9438, 0.3743, 0.883], ["Al", 0.9676, 0.6616, 0.6237], ["N", 0.9599, 0.8398, 0.6157], ["Si", 0.8432, 0.3573, 0.9239], ["N", 0.9388, 0.804, 0.8483], ["N", 0.2, 0.3803, 0.8986], ["Si", 0.2217, 0.6536, 0.9275], ["N", 0.0246, 0.2687, 0.6138], ["N", 0.2394, 0.7755, 0.4725], ["Al", 0.7826, 0.8744, 0.8475], ["N", 0.2585, 0.7818, 0.7075], ["Si", 0.8499, 0.873, 0.9344], ["N", 0.8805, 0.2898, 0.6815], ["N", 0.4844, 0.9768, 0.8252], ["N", 0.1212, 0.1474, 0.8968], ["Si", 0.6972, 0.3533, 0.7958], ["Al", 0.8389, 0.4974, 0.7595], ["O", 0.6602, 0.7669, 0.8292], ["O", 0.5805, 0.3051, 0.4973], ["Al", 0.4826, 0.2254, 0.7035], ["N", 0.4276, 0.9352, 0.4512], ["N", 0.8326, 0.4122, 0.8064], ["Si", 0.6826, 0.108, 0.6541], ["O", 0.6139, 0.1137, 0.4311], ["N", 0.2994, 0.1488, 0.5957], ["O", 0.4748, 0.9024, 0.7441], ["O", 0.4133, 0.282, 0.9635], ["Al", 0.3447, 0.3823, 0.9279], ["N", 0.335, 0.5433, 0.9493], ["N", 0.3297, 0.7495, 0.905], ["N", 0.948, 0.4547, 0.45], ["N", 0.0966, 0.1079, 0.9833], ["Si", 0.1041, 0.403, 0.6184], ["N", 0.6025, 0.6289, 0.9769], ["Si", 0.148, 0.6449, 0.486], ["Al", 0.26, 0.3907, 0.7164], ["Al", 0.4783, 0.4978, 0.8524], ["O", 0.3581, 0.6686, 0.5665], ["Si", 0.7295, 0.3108, 0.506], ["Al", 0.7909, 0.8055, 0.5837], ["N", 0.5392, 0.1695, 0.8605], ["N", 0.9662, 0.9692, 0.9164], ["N", 0.746, 0.7596, 0.7066], ["N", 0.4766, 0.5969, 0.7525], ["N", 0.9303, 0.745, 0.9484], ["N", 0.8098, 0.4531, 0.5201], ["Al", 0.1264, 0.1528, 0.7735], ["Si", 0.0695, 0.2979, 0.9057], ["O", 0.1649, 0.799, 0.5691], ["O", 0.977, 0.4276, 0.7404], ["N", 0.2226, 0.5388, 0.7448], ["N", 0.1145, 0.0423, 0.6588], ["Al", 0.1782, 0.5063, 0.8587], ["N", 0.9642, 0.2838, 0.949], ["Si", 0.8706, 0.2684, 0.6291], ["N", 0.8234, 0.5893, 0.8717], ["N", 0.8009, 0.1266, 0.6204], ["Al", 0.7372, 0.3577, 0.6949], ["N", 0.2285, 0.0099, 0.7485], ["O", 0.4772, 0.1402, 0.7565], ["O", 0.1946, 0.192, 0.8184], ["Si", 0.538, 0.4854, 0.7219], ["O", 0.2002, 0.548, 0.5206], ["O", 0.8336, 0.6473, 0.5894], ["Si", 0.7894, 0.913, 0.7185], ["Al", 0.2019, 0.3861, 0.5275], ["N", 0.1718, 0.9567, 0.8488], ["Al", 0.3946, 0.0475, 0.6326], ["Al", 0.3491, 0.7582, 0.6542], ["Al", 0.5112, 0.824, 0.8104], ["N", 0.1591, 0.2483, 0.7272], ["N", 0.1513, 0.6531, 0.9769], ["Si", 0.9108, 0.7926, 0.4918], ["N", 0.4464, 0.8076, 0.9683], ["N", 0.1475, 0.604, 0.4344], ["O", 0.9639, 0.1286, 0.7768], ["N", 0.655, 0.7703, 0.6269], ["N", 0.2351, 0.4029, 0.5892], ["Si", 0.1788, 0.1748, 0.4726], ["N", 0.5938, 0.3899, 0.8311], ["N", 0.3934, 0.8759, 0.6139], ["Al", 0.958, 0.687, 0.8941], ["N", 0.5612, 0.0348, 0.6331], ["N", 0.117, 0.6328, 0.8912], ["N", 0.624, 0.2478, 0.6733], ["Al", 0.203, 0.1077, 0.6982], ["N", 0.3656, 0.7467, 0.7969], ["Al", 0.0102, 0.9502, 0.8628], ["Al", 0.6145, 0.3858, 0.63], ["Al", 0.069, 0.5333, 0.7669], ["Si", 0.3203, 0.8077, 0.5713], ["Si", 0.9056, 0.7204, 0.7131], ["Si", 0.3925, 0.0247, 0.7367], ["Si", 0.6368, 0.6951, 0.6711], ["Al", 0.236, 0.8208, 0.8256], ["O", 0.5599, 0.6223, 0.8849], ["Si", 0.9064, 0.4758, 0.8457], ["O", 0.6113, 0.1289, 0.9868], ["N", 0.0407, 0.5385, 0.8222], ["N", 0.2238, 0.0412, 0.4945], ["N", 0.0545, 0.143, 0.4403], ["Al", 0.7417, 0.0791, 0.5697], ["O", 0.1413, 0.4154, 0.671], ["Si", 0.3575, 0.8789, 0.9335]]}, "structure_after_r2scan": {"lattice_angstrom": [[10.88, 0.0, 0.0], [0.0, 10.88, 0.0], [0.0, 0.0, 32.958]], "sites_fractional": [["Si", 0.9941, 0.0036, 0.4212], ["Si", 0.3174, 0.2852, 0.4061], ["Si", 0.0359, 0.5103, 0.4126], ["Si", 0.2343, 0.7308, 0.4194], ["Si", 0.5114, 0.0063, 0.4181], ["Si", 0.7283, 0.208, 0.4221], ["Si", 0.452, 0.4595, 0.4123], ["Si", 0.8123, 0.7643, 0.425], ["Si", 0.1384, 0.3674, 0.3705], ["Si", 0.3871, 0.1159, 0.3683], ["Si", 0.127, 0.8805, 0.3765], ["Si", 0.3796, 0.6307, 0.3742], ["Si", 0.6306, 0.3651, 0.3761], ["Si", 0.8698, 0.1163, 0.3733], ["Si", 0.6406, 0.8665, 0.3782], ["Si", 0.8898, 0.6268, 0.3721], ["Si", 0.9986, 0.2464, 0.3325], ["Si", 0.2494, 0.9974, 0.3312], ["Si", 0.0058, 0.757, 0.3314], ["Si", 0.2539, 0.505, 0.3308], ["Si", 0.5066, 0.2512, 0.3301], ["Si", 0.7471, 0.9951, 0.3317], ["Si", 0.5076, 0.7525, 0.3333], ["Si", 0.7513, 0.5003, 0.3338], ["Si", 0.125, 0.125, 0.2888], ["Si", 0.375, 0.375, 0.2888], ["Si", 0.125, 0.625, 0.2888], ["Si", 0.375, 0.875, 0.2888], ["Si", 0.625, 0.125, 0.2888], ["Si", 0.875, 0.375, 0.2888], ["Si", 0.625, 0.625, 0.2888], ["Si", 0.875, 0.875, 0.2888], ["Si", 0.0, 0.0, 0.2476], ["Si", 0.25, 0.25, 0.2476], ["Si", 0.0, 0.5, 0.2476], ["Si", 0.25, 0.75, 0.2476], ["Si", 0.5, 0.0, 0.2476], ["Si", 0.75, 0.25, 0.2476], ["Si", 0.5, 0.5, 0.2476], ["Si", 0.75, 0.75, 0.2476], ["Si", 0.125, 0.375, 0.2063], ["Si", 0.375, 0.125, 0.2063], ["Si", 0.125, 0.875, 0.2063], ["Si", 0.375, 0.625, 0.2063], ["Si", 0.625, 0.375, 0.2063], ["Si", 0.875, 0.125, 0.2063], ["Si", 0.625, 0.875, 0.2063], ["Si", 0.875, 0.625, 0.2063], ["Si", 0.0, 0.25, 0.1651], ["Si", 0.25, 0.0, 0.1651], ["Si", 0.0, 0.75, 0.1651], ["Si", 0.25, 0.5, 0.1651], ["Si", 0.5, 0.25, 0.1651], ["Si", 0.75, 0.0, 0.1651], ["Si", 0.5, 0.75, 0.1651], ["Si", 0.75, 0.5, 0.1651], ["Si", 0.125, 0.125, 0.1238], ["Si", 0.375, 0.375, 0.1238], ["Si", 0.125, 0.625, 0.1238], ["Si", 0.375, 0.875, 0.1238], ["Si", 0.625, 0.125, 0.1238], ["Si", 0.875, 0.375, 0.1238], ["Si", 0.625, 0.625, 0.1238], ["Si", 0.875, 0.875, 0.1238], ["Si", 0.9906, 0.0045, 0.0811], ["Si", 0.2467, 0.256, 0.0803], ["Si", 0.9999, 0.4991, 0.079], ["Si", 0.2409, 0.7569, 0.0826], ["Si", 0.492, 0.0024, 0.0836], ["Si", 0.741, 0.2606, 0.082], ["Si", 0.497, 0.5003, 0.0826], ["Si", 0.7554, 0.7504, 0.0816], ["Si", 0.1322, 0.3842, 0.0334], ["Si", 0.363, 0.1185, 0.0403], ["Si", 0.1047, 0.8687, 0.0392], ["Si", 0.3786, 0.6381, 0.0452], ["Si", 0.6134, 0.3791, 0.0374], ["Si", 0.8646, 0.1394, 0.0406], ["Si", 0.6264, 0.8843, 0.0453], ["Si", 0.8707, 0.6214, 0.0363], ["Si", 0.0074, 0.2362, 0.9969], ["Si", 0.2094, 0.0135, 0.0009], ["Si", 0.0089, 0.7244, 0.9903], ["Si", 0.2516, 0.5534, 0.9953], ["Si", 0.4952, 0.232, 0.9991], ["Si", 0.7102, 0.0359, 0.0032], ["Si", 0.5217, 0.7453, 0.0049], ["Si", 0.7131, 0.5282, 0.9943], ["Al", 0.2388, 0.5671, 0.5944], ["N", 0.7389, 0.8227, 0.897], ["Al", 0.1291, 0.1165, 0.6152], ["O", 0.7683, 0.9626, 0.7668], ["Al", 0.4806, 0.653, 0.9365], ["N", 0.3643, 0.3035, 0.532], ["N", 0.321, 0.2436, 0.456], ["N", 0.0089, 0.6568, 0.6806], ["Al", 0.9742, 0.2798, 0.4665], ["Si", 0.3169, 0.9079, 0.4842], ["N", 0.145, 0.764, 0.7957], ["O", 0.4727, 0.397, 0.8944], ["O", 0.7848, 0.4666, 0.9552], ["O", 0.3536, 0.8973, 0.5369], ["O", 0.7147, 0.0104, 0.6931], ["N", 0.626, 0.5147, 0.6748], ["N", 0.7853, 0.3751, 0.6131], ["N", 0.9226, 0.859, 0.5381], ["O", 0.7648, 0.9541, 0.9667], ["O", 0.8405, 0.0261, 0.8373], ["Si", 0.6946, 0.6862, 0.8746], ["Si", 0.2199, 0.1013, 0.8604], ["Al", 0.2585, 0.0461, 0.5494], ["N", 0.0046, 0.6524, 0.5004], ["Si", 0.0916, 0.044, 0.9351], ["N", 0.9254, 0.6423, 0.7597], ["O", 0.7088, 0.3058, 0.9053], ["Al", 0.4459, 0.7391, 0.7327], ["N", 0.6814, 0.9117, 0.5673], ["O", 0.4887, 0.3331, 0.6068], ["N", 0.3278, 0.5273, 0.8278], ["N", 0.6844, 0.4056, 0.7449], ["Si", 0.345, 0.5853, 0.7799], ["Si", 0.4329, 0.0578, 0.8686], ["O", 0.4484, 0.9836, 0.9109], ["N", 0.0422, 0.5147, 0.6008], ["O", 0.1082, 0.0123, 0.5732], ["O", 0.7458, 0.1976, 0.5415], ["N", 0.4433, 0.4647, 0.4623], ["Al", 0.0312, 0.3056, 0.7051], ["Si", 0.0381, 0.8735, 0.5717], ["Al", 0.9935, 0.7099, 0.8066], ["N", 0.2571, 0.6285, 0.6452], ["Si", 0.2441, 0.8274, 0.7631], ["Si", 0.8351, 0.0794, 0.7905], ["Al", 0.0121, 0.9068, 0.6641], ["N", 0.9169, 0.8759, 0.4461], ["N", 0.8054, 0.246, 0.4642], ["N", 0.8022, 0.6845, 0.4704], ["O", 0.5023, 0.7307, 0.6826], ["N", 0.1054, 0.2729, 0.5032], ["Si", 0.5872, 0.3073, 0.8765], ["Si", 0.8862, 0.5449, 0.4858], ["N", 0.9348, 0.88, 0.7124], ["Al", 0.5587, 0.1211, 0.8081], ["Al", 0.178, 0.6364, 0.6934], ["Si", 0.4371, 0.3281, 0.4875], ["Si", 0.3661, 0.2917, 0.5831], ["O", 0.716, 0.1871, 0.793], ["N", 0.3871, 0.077, 0.6908], ["Si", 0.5855, 0.8836, 0.6074], ["N", 0.4285, 0.3642, 0.7119], ["N", 0.2273, 0.96, 0.951], ["Al", 0.864, 0.4801, 0.5767], ["N", 0.9388, 0.3776, 0.8842], ["Al", 0.9784, 0.655, 0.6247], ["N", 0.9644, 0.8329, 0.6162], ["Si", 0.8392, 0.3607, 0.9251], ["N", 0.9336, 0.8068, 0.8463], ["N", 0.193, 0.3929, 0.899], ["Si", 0.2198, 0.6644, 0.9261], ["N", 0.0297, 0.253, 0.6135], ["N", 0.2424, 0.7699, 0.4717], ["Al", 0.7763, 0.8731, 0.8446], ["N", 0.2781, 0.7731, 0.713], ["Si", 0.8434, 0.8788, 0.9337], ["N", 0.8879, 0.2685, 0.6825], ["N", 0.4855, 0.9799, 0.8256], ["N", 0.1229, 0.1567, 0.8991], ["Si", 0.6974, 0.3522, 0.796], ["Al", 0.8434, 0.4915, 0.7583], ["O", 0.6536, 0.766, 0.8273], ["O", 0.5864, 0.3058, 0.4954], ["Al", 0.4888, 0.2135, 0.7041], ["N", 0.4289, 0.9334, 0.4514], ["N", 0.8313, 0.4126, 0.8063], ["Si", 0.6834, 0.0965, 0.6533], ["O", 0.6147, 0.1116, 0.4306], ["N", 0.3065, 0.1385, 0.5969], ["O", 0.5048, 0.8955, 0.7458], ["O", 0.4102, 0.2896, 0.9631], ["Al", 0.3402, 0.3878, 0.9273], ["N", 0.3333, 0.5539, 0.9459], ["N", 0.3126, 0.7699, 0.8995], ["N", 0.9522, 0.448, 0.4503], ["N", 0.0928, 0.1098, 0.9836], ["Si", 0.1091, 0.3862, 0.6205], ["N", 0.6011, 0.6288, 0.9781], ["Si", 0.1534, 0.6354, 0.485], ["Al", 0.2624, 0.3769, 0.7159], ["Al", 0.4768, 0.4997, 0.8511], ["O", 0.3541, 0.6533, 0.5682], ["Si", 0.7342, 0.3038, 0.5072], ["Al", 0.7989, 0.7959, 0.5853], ["N", 0.5379, 0.1719, 0.8612], ["N", 0.9588, 0.9766, 0.9164], ["N", 0.7452, 0.7463, 0.7079], ["N", 0.4823, 0.5803, 0.7514], ["N", 0.9244, 0.7499, 0.9472], ["N", 0.8185, 0.4432, 0.5214], ["Al", 0.1374, 0.1353, 0.7765], ["Si", 0.0662, 0.3043, 0.907], ["O", 0.1678, 0.7906, 0.5707], ["O", 0.9817, 0.4175, 0.7404], ["N", 0.2246, 0.5292, 0.7441], ["N", 0.13, 0.0219, 0.6606], ["Al", 0.1754, 0.5112, 0.8577], ["N", 0.9607, 0.2886, 0.9499], ["Si", 0.8766, 0.253, 0.6298], ["N", 0.8193, 0.5919, 0.8705], ["N", 0.8042, 0.1132, 0.6206], ["Al", 0.7453, 0.3334, 0.697], ["N", 0.2565, 0.9928, 0.7552], ["O", 0.4936, 0.1361, 0.7568], ["O", 0.1968, 0.1898, 0.8208], ["Si", 0.5415, 0.472, 0.72], ["O", 0.2087, 0.5317, 0.5146], ["O", 0.8457, 0.6377, 0.5899], ["Si", 0.7813, 0.9047, 0.7186], ["Al", 0.2078, 0.378, 0.5292], ["N", 0.1571, 0.959, 0.8528], ["Al", 0.4001, 0.0344, 0.6335], ["Al", 0.3554, 0.7541, 0.658], ["Al", 0.5102, 0.8332, 0.8054], ["N", 0.168, 0.227, 0.729], ["N", 0.1456, 0.6553, 0.9737], ["Si", 0.9179, 0.7849, 0.4929], ["N", 0.4425, 0.7994, 0.9646], ["N", 0.1471, 0.6041, 0.4323], ["O", 0.9699, 0.1186, 0.777], ["N", 0.6648, 0.7612, 0.6264], ["N", 0.2413, 0.3913, 0.5907], ["Si", 0.1834, 0.1671, 0.474], ["N", 0.5916, 0.3899, 0.8305], ["N", 0.398, 0.8629, 0.6144], ["Al", 0.9484, 0.6943, 0.8929], ["N", 0.5659, 0.0278, 0.6285], ["N", 0.1178, 0.6563, 0.8862], ["N", 0.6283, 0.2369, 0.6727], ["Al", 0.2156, 0.0794, 0.7027], ["N", 0.3739, 0.7502, 0.7864], ["Al", 0.9933, 0.9604, 0.8621], ["Al", 0.6225, 0.3794, 0.6314], ["Al", 0.0719, 0.5245, 0.7679], ["Si", 0.3214, 0.7944, 0.5728], ["Si", 0.9098, 0.7207, 0.7141], ["Si", 0.4122, 0.0147, 0.7397], ["Si", 0.6449, 0.683, 0.6702], ["Al", 0.1989, 0.7946, 0.8538], ["O", 0.5566, 0.6236, 0.8849], ["Si", 0.9032, 0.4757, 0.846], ["O", 0.6065, 0.1337, 0.9855], ["N", 0.0385, 0.5314, 0.8228], ["N", 0.231, 0.0349, 0.4961], ["N", 0.059, 0.1346, 0.4413], ["Al", 0.7386, 0.0685, 0.5706], ["O", 0.146, 0.3879, 0.6717], ["Si", 0.3567, 0.8848, 0.9327]]}, "definitions": "The barrier for holes is the channel's valence edge less the insulator's, and that for electrons is the insulator's conduction edge less the channel's. By our own rule, the glass's valence edge passes over one filled level for every 20 anions, which in oxides usually puts it 0.2 to 0.7 eV under the highest, and with nitrogen can put it further. Its conduction edge passes over up to as many empty levels that are spread over fewer than ten atoms.", "run_times": ["r²SCAN and HSE06 on the channel's crystal in our DFT code (8 atoms): 26 s on 16 vCPUs (Intel Xeon).", "melt, quench and vibrations of the glass with PET-MAD, 6 runs (133 atoms): 2,702 to 4,675 s each on 4 vCPUs (AMD EPYC).", "r²SCAN relaxation of the glass in our DFT code, 6 runs (133 atoms): 99 to 335 s each on 16 vCPUs (AMD EPYC, Intel Xeon).", "levels of the glass in our DFT code, once with HSE06 and twice with dielectric-dependent PBE0, 6 runs (133 atoms): 157 to 650 s each on 16 vCPUs (AMD EPYC, Intel Xeon).", "melt and quench of the insulator on the channel with PET-MAD, 10 runs (256 atoms): 1,063 to 1,541 s each on 16 vCPUs (AMD EPYC, Intel Xeon).", "r²SCAN relaxation of the stack in our DFT code, 10 runs (256 atoms): 133 to 268 s each on 16 vCPUs (Intel Xeon)."]}